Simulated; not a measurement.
{"formula": "CdS2O3·2H2O", "space_group": "P2_1/c", "property": "band gap under pressure", "method": {"name": "r²SCAN+rVV10, from cells of slightly less and more volume with the shape and atoms relaxed, at 0 K", "program": "dft", "known_error": "In our tests of r²SCAN on nine mostly stiff crystals without moments, the gap's dE/d ln V was on average 1.0 eV from the measured one and its dE/dP 7 meV per GPa, though a soft crystal's error per GPa can be many times that."}, "notes": ["Its molecules, chains or layers are only weakly bound to one another, so the modulus, and any slope per GPa, is rough.", "The remaining notes are on the crystal's structure and ground state.", "The gap in r²SCAN+rVV10 is typically 20 to 30% too narrow, by our tests."], "structure": {"cell": {"a": 5.598, "b": 7.082, "c": 14.014, "beta": 101.51}, "sites": [["Cd", "4e", 0.1286, 0.172, 0.181], ["H", "4e", 0.2472, 0.1649, 0.9818], ["H", "4e", 0.2221, 0.627, 0.4943], ["H", "4e", 0.326, 0.139, 0.5335], ["H", "4e", 0.3826, 0.6398, 0.4164], ["S", "4e", -0.008, 0.5298, 0.1669], ["S", "4e", 0.3039, 0.6818, 0.1601], ["O", "4e", 0.2146, 0.6312, 0.6214], ["O", "4e", 0.2274, 0.5894, 0.4274], ["O", "4e", 0.2979, 0.2274, 0.0444], ["O", "4e", 0.4256, 0.5844, 0.092], ["O", "4e", 0.4516, 0.6998, 0.2589]], "relaxed_in": "r²SCAN+rVV10", "starting_structure": "a measured one from the Crystallography Open Database"}, "values": {"gap_slope_with_pressure_meV_per_GPa": 108, "gap_slope_with_log_volume_eV": -3.62, "least_direct_gap_slope_with_log_volume_eV": -3.36, "hydrostatic_bulk_modulus_GPa": 33.6}, "ground_state": {"method": "r²SCAN+rVV10", "program": "dft", "energy_above_hull_meV_per_atom": 39, "band_gap_eV": 3.89, "magnetic_order": "none"}, "notes_on_the_results": {"notes": ["With 2% less and more volume (steps of 0.02 in ln V), and the shape and atoms relaxed, the pressure changes by +0.72 and −0.63 GPa, which is a bulk modulus of 33.6 GPa. Each 1% of volume changes a by 0.36%, b by 0.24% and c by 0.34%, and the angles too.", "The r²SCAN+rVV10 gap changes by +73 meV when squeezed and by −72 meV when stretched, so dE/d ln V is −3.62 eV and dE/dP is 107.6 meV per GPa.", "The least direct gap changes by +69 meV when squeezed and by −66 meV when stretched, so its dE/d ln V is −3.36 eV and its dE/dP is 99.9 meV per GPa."]}, "run_times": {"this_property": ["r²SCAN+rVV10 relaxation in a fixed cell, 3 runs (48 atoms, 84 k-points): from 22 s (1 step) to 67 s (7 steps) on 16 vCPUs (AMD EPYC), summing to 2.5 min.", "r²SCAN+rVV10 relaxation in a fixed cell, 2 runs (48 atoms, 84 k-points, 8 steps): 5 to 6 s each on one H100 GPU.", "r²SCAN+rVV10 relaxation in a fixed cell, 2 runs (48 atoms, 84 k-points, 5 steps): 39 to 44 s each on 16 vCPUs (AMD EPYC).", "r²SCAN+rVV10 single point with band energies, 3 runs (48 atoms, 24 k-points): from 30 s (bands at 29 k-points) to 33 s (bands at 41 k-points) on 16 vCPUs (Intel Xeon), summing to 94 s.", "Together these used 87 vCPU-minutes and 11 s of an H100."]}}